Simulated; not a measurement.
{"series": "Sc in place of Al at the grain boundaries of Al3Sc (L12)", "what_changes": "the boundary", "about": "These values are gathered from the members' own records, and the series may have further members that aren't given here. A pair of members is compared in the methods that have both. The methods disagree on it if two put it in opposite orders, each by more than any stated margin, and it's otherwise too close to tell if one is within that margin. Signs are counted likewise. A percentage is null where the mean size is within the margin. Agreement between methods doesn't show that they're right.", "quantities": [{"quantity": "segregation energy, in eV: the guest's lowest form at the boundary less its lowest in the bulk, so negative where it's bound", "methods_and_checks": ["r²SCAN relaxations, from a learned potential's search, with the other methods as single points on those structures, scaled to their own lattices. They're at 0 K, with one guest in a small periodic cell. A guest is kept to its named sort of site, in the bulk too, though it may prefer another. In our tests on 6 cases in conducting compounds, twice the area moved the lowest segregation energy by 0.03 eV on average (3% of the mean size, and at most 0.05 eV), and the change in the work of separation by 0.02 eV on average (2% of the mean size, and at most 0.03 eV). Harder searches on other potentials found a form over 0.05 eV lower, in the bulk or at the boundary, in 1 of 20 random cases, and on the faces in 1 of 20. The wider cells were of NiAl, RuAl and TiN, the searches were in those, ZrN and TaN, and neither had a silicide or an antisite. Too few measurements could be compared to pass or fail our segregation energies in conducting compounds. Against the only one, a loosely measured free energy in NiAl, r²SCAN bound the guest too strongly, by 438% of the measured size."], "members": [{"member": "Σ11 (113)[1-10] symmetric tilt boundary", "r²SCAN": -0.6, "PBEsol": -0.52, "RPBE": -0.51}, {"member": "Σ5 (210)[001] symmetric tilt boundary", "r²SCAN": -0.58, "PBEsol": -0.55, "RPBE": -0.52}, {"member": "Σ3 (112)[1-10] symmetric tilt boundary", "r²SCAN": -1.89, "PBEsol": -1.7, "RPBE": -1.57}, {"member": "Σ5 (310)[001] symmetric tilt boundary", "r²SCAN": -1.28, "PBEsol": -1.27, "RPBE": -1.14}], "agreement": {"margin": 0.05, "all methods": {"on_each_member's_sign": {"agree": 4, "disagree": 0}, "on_each_pair's_order": {"agree": 5, "disagree": 0, "too_close_to_tell": 1}}, "PBEsol against r²SCAN": {"on_each_member's_sign": {"agree": 4, "disagree": 0}, "on_each_pair's_order": {"agree": 5, "disagree": 0, "too_close_to_tell": 1}, "mean_difference": 0.0775, "mean_absolute_difference_as_percent_of_the_mean_size": 7.1, "mean_absolute_difference_in_changes_between_members_as_percent_of_their_mean_size": 12.8}, "RPBE against r²SCAN": {"on_each_member's_sign": {"agree": 4, "disagree": 0}, "on_each_pair's_order": {"agree": 5, "disagree": 0, "too_close_to_tell": 1}, "mean_difference": 0.152, "mean_absolute_difference_as_percent_of_the_mean_size": 14.0, "mean_absolute_difference_in_changes_between_members_as_percent_of_their_mean_size": 18.0}}}, {"quantity": "change in the ideal work of separation, in eV for each guest, when the boundary is parted into two free faces, with the guest in its lowest form on or just under either face", "methods_and_checks": ["r²SCAN relaxations, from a learned potential's search, with the other methods as single points on those structures, scaled to their own lattices. They're at 0 K, with one guest in a small periodic cell. A guest is kept to its named sort of site, in the bulk too, though it may prefer another. In our tests on 6 cases in conducting compounds, twice the area moved the lowest segregation energy by 0.03 eV on average (3% of the mean size, and at most 0.05 eV), and the change in the work of separation by 0.02 eV on average (2% of the mean size, and at most 0.03 eV). Harder searches on other potentials found a form over 0.05 eV lower, in the bulk or at the boundary, in 1 of 20 random cases, and on the faces in 1 of 20. The wider cells were of NiAl, RuAl and TiN, the searches were in those, ZrN and TaN, and neither had a silicide or an antisite. Too few measurements could be compared to pass or fail our changes to cohesion in conducting compounds. r²SCAN had the right sign for 0 of 2 guests that mechanical tests find to strengthen NiAl's boundaries, or for 2 of 2 with the guest left where the cut finds it. No other compound was checked."], "members": [{"member": "Σ11 (113)[1-10] symmetric tilt boundary", "r²SCAN": -0.44, "PBEsol": -0.38, "RPBE": -0.34}, {"member": "Σ5 (210)[001] symmetric tilt boundary", "r²SCAN": -0.27, "PBEsol": -0.22, "RPBE": -0.17}, {"member": "Σ3 (112)[1-10] symmetric tilt boundary", "note": "In r²SCAN, on the faces, the cell without the guest is magnetic, which may be an artefact. ", "r²SCAN": -0.05, "PBEsol": -0.06, "RPBE": -0.08}, {"member": "Σ5 (310)[001] symmetric tilt boundary", "r²SCAN": 0.16, "PBEsol": 0.3, "RPBE": 0.25}], "agreement": {"margin": 0.05, "all methods": {"on_each_member's_sign": {"agree": 3, "disagree": 0, "too_close_to_tell": 1}, "on_each_pair's_order": {"agree": 6, "disagree": 0}}, "PBEsol against r²SCAN": {"on_each_member's_sign": {"agree": 3, "disagree": 0, "too_close_to_tell": 1}, "on_each_pair's_order": {"agree": 6, "disagree": 0}, "mean_difference": 0.06, "mean_absolute_difference_as_percent_of_the_mean_size": 28.3, "mean_absolute_difference_in_changes_between_members_as_percent_of_their_mean_size": 22.8}, "RPBE against r²SCAN": {"on_each_member's_sign": {"agree": 3, "disagree": 0, "too_close_to_tell": 1}, "on_each_pair's_order": {"agree": 6, "disagree": 0}, "mean_difference": 0.065, "mean_absolute_difference_as_percent_of_the_mean_size": 34.8, "mean_absolute_difference_in_changes_between_members_as_percent_of_their_mean_size": 19.8}}}]}